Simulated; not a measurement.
{"formula": "Ca7H12Cl2", "space_group": "P-6", "property": "Seebeck coefficient against doping and temperature", "of": {"carriers": "holes"}, "method": {"name": "Boltzmann equation at a constant relaxation time, on HSE06's bands with spin–orbit coupling, as our own script fitted them to its levels and r²SCAN's", "program": "The DFT code and BoltzTraP2 26.3.1", "known_error": "In our only tests with gaps over 1 eV in r²SCAN, on three oxides and TiCoSb, whose gaps reach 2.2 eV, it fell short of all 14 measured coefficients, typically by a third. Our checks add no k-points between the lines that a note describes, so a value can occasionally be off by several times what they show, above all where many bands cross near an edge, as in a supercell."}, "notes": ["Each mass is that of one parabolic band with as many holes and the same conductivity or Seebeck coefficient.", "While one sign of carrier conducts, the coefficient depends on how the relaxation time changes with energy, and not on its length. The second set of values has scattering in proportion to the density of states, which in doped crystals missed measurements by more, nearly always falling short, and sometimes had the wrong sign.", "Doping only moves the Fermi level in the static crystal's bands, which is crude at 10²¹ per cm³. Phonon drag and polarons are left out, and whether the crystal can be so doped or so heated isn't calculated.", "The remaining notes are on the crystal's structure and ground state.", "The gap in r²SCAN is typically 20 to 30% too narrow, by our tests."], "caution": "Some of these results are doubtful; see the notes after them.", "structure": {"cell": {"a": 9.296, "c": 3.664}, "sites": [["Ca", "1a", 0, 0, 0], ["Ca", "3j", 0.4112, 0.1054, 0], ["Ca", "3k", 0.1149, 0.7181, 0.5], ["H", "3j", 0.1174, 0.2752, 0], ["H", "3j", 0.4232, 0.3647, 0], ["H", "3k", 0.0476, 0.4386, 0.5], ["H", "3k", 0.2152, 0.1144, 0.5], ["Cl", "1c", "1/3", "2/3", 0], ["Cl", "1f", "2/3", "1/3", 0.5]], "relaxed_in": "r²SCAN", "starting_structure": "a calculated one from the Materials Project"}, "values": {"net_doping_per_cm3": [1e+18, 1e+19, 1e+20, 1e+21], "seebeck_coefficient_microvolt_per_K": {"300 K": [743, 545, 347, 151], "600 K": [797, 599, 400, 201], "900 K": [826, 628, 429, 229]}, "seebeck_coefficient_with_scattering_by_density_of_states_microvolt_per_K": {"300 K": [751, 553, 356, 172], "600 K": [815, 617, 418, 218], "900 K": [840, 641, 442, 241]}, "seebeck_coefficient_by_axis_microvolt_per_K": {"a": {"300 K": [681, 482, 284, 94], "600 K": [800, 602, 406, 232], "900 K": [865, 666, 469, 277]}, "c": {"300 K": [752, 553, 355, 155], "600 K": [797, 599, 400, 198], "900 K": [822, 624, 425, 224]}}, "conductivity_over_relaxation_time_1e18_per_ohm_m_s": {"300 K": [0.0061, 0.061, 0.61, 6.0], "600 K": [0.0061, 0.061, 0.61, 6.1], "900 K": [0.0062, 0.062, 0.62, 6.2]}, "conductivity_over_relaxation_time_by_axis_1e18_per_ohm_m_s": {"a": {"300 K": [0.001, 0.01, 0.1, 0.68], "600 K": [0.00077, 0.0077, 0.076, 0.71], "900 K": [0.00087, 0.0087, 0.088, 0.91]}, "c": {"300 K": [0.016, 0.16, 1.6, 17], "600 K": [0.017, 0.17, 1.7, 17], "900 K": [0.017, 0.17, 1.7, 17]}}, "fermi_level_below_the_valence_band_top_eV": {"300 K": [-0.17, -0.11, -0.05, 0.03], "600 K": [-0.37, -0.25, -0.13, 0.0], "900 K": [-0.59, -0.41, -0.23, -0.03]}, "conductivity_mass_in_electron_masses": {"300 K": [4.6, 4.6, 4.6, 4.7], "600 K": [4.6, 4.6, 4.6, 4.6], "900 K": [4.6, 4.6, 4.6, 4.5]}, "seebeck_mass_in_electron_masses": {"300 K": [6.9, 6.9, 6.9, 6.1], "600 K": [5.3, 5.3, 5.2, 4.8], "900 K": [4.4, 4.4, 4.4, 4.1]}, "highest_power_factor_over_relaxation_time_1e10_W_per_m_K2_s": {"300 K": 14, "600 K": 25, "900 K": 33}, "doping_at_that_power_factor_per_cm3": {"300 K": 8e+20, "600 K": 1e+21, "900 K": 1e+21}, "seebeck_coefficient_at_that_power_factor_microvolt_per_K": {"300 K": 170, "600 K": 201, "900 K": 229}, "gap_of_these_bands_eV": 4.82}, "ground_state": {"method": "r²SCAN", "program": "dft", "energy_above_hull_meV_per_atom": 0, "magnetic_order": "none"}, "notes_on_the_results": {"notes": ["The bands are r²SCAN's, corrected by a fit to HSE06's own levels at 36 k-points. Near the edges the fit misses a point that is left out of it by about 6 meV, on average.", "The bands have a gap of 4.82 eV.", "Within 0.3 eV of their top, the valence bands have maxima at M (one valley), at a point near k = (0.13, 0.21, 0) (one valley, in one spin–orbit branch, 0.04 eV lower), at Γ (one valley, in one spin–orbit branch, 0.04 eV lower) and at K (2 valleys, 0.14 eV lower). Here k is in the reciprocal axes of the conventional cell. Valleys with a barrier of under 15 meV between them count as one. Where the coupling parts the spins, a valley that is named for a point may lie beside it. Where two bands cross, the interpolation can make the crossing look like a valley.", "The sums count the calculated bands' states within 1.2 eV of the band edges, with BoltzTraP2's limit on the Fermi function's argument (fd._FD_XMAX) set to 60. For the second set, our script finds the mean squared velocity at each energy in bins of 0.005 meV, on up to eight randomly shifted k-meshes.", "BoltzTraP2 interpolated the bands from 425 k-points that symmetry leaves distinct, and misses further points near the edges by about 1 meV. The crystal's lattice planes lie up to 8.1 Å apart, so each k-point near a band edge was put on a line of 16 across the zone, at right angles to those planes. As a check, the sums were repeated with lines of half as many, with other random shifts. That changes the given tables of Seebeck coefficients and conductivities by 5% or less, with a coefficient's size taken as at least 86 μV/K and at most 500.", "The values without an axis are for grains of all orientations side by side. It can conduct under 5% as well in the plane of a and b as it does at best, so the coefficient there is of little use.", "The highest power factor is sought among the dopings of 10¹⁷ to 10²¹ per cm³ that give the coefficient the carriers' own sign, and leave the Fermi level within 0.5 eV of the gap. At 600 and 900 K it is still rising at one of those limits."]}, "run_times": {"this_property": ["r²SCAN+SOC single point with band energies, 4 runs (21 atoms, 63 k-points): from 13 s (bands at 6 k-points) to 87 s (bands at 101 k-points) on 16 vCPUs, summing to 2.4 min.", "Gaussian-process model of a hybrid's correction to the bands, 3 runs: 1 to 2 s each on 4 vCPUs, summing to 4 s.", "HSE06+SOC single point with band energies, 2 runs (21 atoms, 20 k-points, light settings): 2.9 min (bands at 18 k-points) and 4.2 min (bands at 12 k-points) on 16 vCPUs.", "r²SCAN+SOC single point with band energies, 3 runs (21 atoms, 63 k-points): from 2.2 min (bands at 112 k-points) to 2.7 min (bands at 111 k-points) on 16 vCPUs (Intel Xeon), summing to 7.5 min.", "BoltzTraP2, band interpolation and Boltzmann transport, 2 runs (21 atoms, 28 bands): 39 s (425 irreducible k-points) and 39 s (129 irreducible k-points) on 4 vCPUs (AMD EPYC).", "BoltzTraP2, band interpolation and search for valleys (21 atoms, 28 bands, 96 irreducible k-points): 3 s on 4 vCPUs (AMD EPYC).", "Together these used 4.6 vCPU-hours."]}}